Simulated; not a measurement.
{"formula": "YTa2Ru2", "space_group": "I4/mmm", "property": "Bader charges", "method": {"name": "r²SCAN, with Bader's analysis of the density", "program": "our DFT code", "known_error": "In our tests on over 100 crystals, our DFT code's and VASP's mean charges of an element differed by 0.01 e in the median, and by about 0.3 e at most, in perchlorates, where our DFT code's match a calculation with all the electrons."}, "notes": ["A Bader charge is not an oxidation state: in a salt it's usually smaller, and in an alloy it also counts how the atoms share the space.", "Our own script averages the atoms' charges, and gives any maximum of the density on a bond between two like atoms of a non-metal or metalloid to those atoms.", "Electrons between the atoms, as in an electride, count as an atom's unless the density has a maximum there.", "The values leave out spin–orbit coupling."], "structure": {"cell": {"a": 4.336, "c": 10.641}, "sites": [["Y", "2a", 0, 0, 0], ["Ta", "4d", 0, 0.5, 0.25], ["Ru", "4e", 0, 0, 0.3803]], "relaxed_in": "r²SCAN", "starting_structure": "a calculated one from the Open Quantum Materials Database"}, "values": {"mean_charges_e": {"Y": 1.73, "Ta": 0.91, "Ru": -1.77}, "mean_basin_volumes_Å3": {"Y": 16.2, "Ta": 16.9, "Ru": 25.1}}, "ground_state": {"method": "r²SCAN", "program": "our DFT code", "energy_above_hull_meV_per_atom": 79, "magnetic_order": "none"}, "run_times": {"this_property": ["Our DFT code, r²SCAN single point with Bader charges (5 atoms, 864 k-points): 26 s on 4 vCPUs (Intel Xeon)."]}}